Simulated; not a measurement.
{"formula": "KCa7Si3O12F3", "space_group": "P31c", "property": "relaxed structure and formation energy", "method": {"name": "r²SCAN", "program": "dft", "known_error": "On oxides and halides in our tests, it missed measured formation enthalpies by 0.07 eV per atom and volumes by 1% on average. Its competing phases and elements may have used any of our builds. Put on one zero, their energies agreed within 0.13 meV per atom in nine of ten, but about one magnetic run in fifty ended in another state."}, "notes": ["A learned potential took the relaxation's first steps, and DFT finished it. No distortion of lower symmetry was looked for, except any that an order of spins or orbitals brings, so the crystal may be unstable against one.", "The hull is built from a list of measured and predicted phases of these elements, in the same method. Most of those were relaxed by a learned potential and then loosely by DFT, which in a few left the potential's cell as it was.", "A label such as Ca1 counts that element's sites, in the structure's order.", "Our list of phases has no other structure of this formula, so none was compared.", "The gap in r²SCAN is typically 20 to 30% too narrow, by our tests."], "structure": {"cell": {"a": 10.794, "c": 6.606}, "sites": [["K", "2b", "1/3", "2/3", -0.0007], ["Ca", "2a", 0, 0, 0.036], ["Ca", "6c", 0.0616, 0.5179, 0.6381], ["Ca", "6c", 0.1754, 0.8046, 0.316], ["Si", "6c", 0.1529, 0.8158, 0.8391], ["O", "6c", 0.0321, 0.8587, 0.7796], ["O", "6c", 0.0557, 0.3419, 0.9635], ["O", "6c", 0.0738, 0.6704, 0.9761], ["O", "6c", 0.2173, 0.7699, 0.6475], ["F", "6c", 0.1524, 0.5638, 0.3077]], "relaxed_in": "r²SCAN", "before_relaxation": {"source": "a measured one from the Crystallography Open Database", "space_group": "P31c", "cell": {"a": 10.816, "c": 6.647}, "sites": [["K", "2b", "1/3", "2/3", 0], ["Ca", "2a", 0, 0, 0.0371], ["Ca", "6c", 0.0613, 0.5187, 0.6345], ["Ca", "6c", 0.1747, 0.8073, 0.3167], ["Si", "6c", 0.1544, 0.8159, 0.8391], ["O", "6c", 0.0357, 0.8615, 0.78], ["O", "6c", 0.0573, 0.344, 0.9635], ["O", "6c", 0.0733, 0.6709, 0.9733], ["O", "6c", 0.2182, 0.7709, 0.6481], ["F", "6c", 0.1517, 0.5635, 0.3066]]}}, "values": {"formation_energy_eV_per_atom": -3.403, "energy_above_hull_meV_per_atom": 0, "cohesive_energy_eV_per_atom": 5.95, "band_gap_eV": 5.52, "gap_is_direct": false, "least_direct_gap_eV": 5.56, "density_g_per_cm3": 3.25, "volume_Å3_per_atom": 12.82, "magnetic_order": "none", "dimensions_of_bonding": 3, "is_polar": true, "nearest_neighbours_Å": {"Si–O": 1.63, "Ca–F": 2.29, "Ca–O": 2.29, "K–F": 2.65}, "neighbours": {"K": "3 F at 2.65 Å, 9 O (3 at 2.83, 3 at 3.10 and 3 at 3.29 Å) and 3 Si at 3.26 Å [distorted KF₃O₉ cuboctahedron]", "Ca1": "6 O (3 at 2.36 and 3 at 2.42 Å) [distorted CaO₆ trigonal prism]", "Ca2": "6 O at 2.29 to 2.85 Å and 2 F at 2.29 and 2.34 Å", "Ca3": "6 O at 2.30 to 2.71 Å and 2 F at 2.35 and 2.48 Å", "Si": "4 O (2 at 1.63 and 2 at 1.64 Å) [SiO₄ tetrahedron, angles 104 to 115°]", "O1": "1 Si at 1.64 Å and 3 Ca (1 at 2.36, 1 at 2.38 and 1 at 2.42 Å)", "O2": "1 Si at 1.63 Å, 4 Ca at 2.45 to 2.85 Å and 1 K at 3.29 Å", "O3": "1 Si at 1.63 Å, 4 Ca (1 at 2.29 and 3 at 2.60 to 2.74 Å) and 1 K at 2.83 Å", "O4": "1 Si at 1.64 Å, 3 Ca (2 at 2.30 and 1 at 2.38 Å) and 1 K at 3.10 Å", "F": "4 Ca at 2.29 to 2.48 Å and 1 K at 2.65 Å"}, "shortest_distances_of_other_pairs_Å": {"Ca–Si": 3.08, "Ca–Ca": 3.3, "K–Ca": 3.47}, "lowest_mixture_of_other_formulas": [{"formula": "Ca2SiO4", "space_group": "Pnma", "share_of_atoms": 0.808, "formation_energy_eV_per_atom": -3.327, "structure_is_from": "the Materials Project"}, {"formula": "CaF2", "space_group": "Fm-3m", "share_of_atoms": 0.115, "formation_energy_eV_per_atom": -4.245, "structure_is_from": "the Materials Project"}, {"formula": "KF", "space_group": "Fm-3m", "share_of_atoms": 0.077, "formation_energy_eV_per_atom": -2.929, "structure_is_from": "the Materials Project"}], "energy_above_that_mixture_meV_per_atom": 0}, "measured": ["Measured at 298 K: a = 10.816 Å and c = 6.647 Å (Krüger, Zeitschrift für Kristallographie, 2010; COD 8103065). The relaxed volume is 1.0% smaller. In the measured cell, the relaxed fractional coordinates put every atom within 0.04 Å of its measured place.", "Measured: volume 12.95 Å³/atom (298 K, diffraction)."], "notes_on_the_results": {"notes": ["Through its 6 O, Ca1 shares faces with 2 Ca, and corners with 6 Ca (Ca–O–Ca 103 to 112°) and 6 Si. Through its 6 O and 2 F, Ca2 shares faces with 6 Ca, edges with 2 Si, and corners with 4 Ca and 2 Si. Through its 6 O and 2 F, Ca3 shares faces with 4 Ca, edges with 2 Si, and corners with 10 Ca and 2 Si. Through its 4 O, Si shares edges with 4 Ca, and corners with 6 Ca. That count leaves out K.", "The formation energy is relative to bcc K, fcc Ca, diamond Si, O₂ molecules and F₂ molecules.", "The relaxed crystal is itself among the listed phases, one from the Materials Project, and the Materials Project or the COD lists a sample in its space group.", "No moments survive from a start with parallel spins.", "The band gap is indirect, from K to Γ. The least direct gap lies at Γ."]}, "run_times": {"relaxation_and_ground_state": ["The learned potential PET-MAD, first guess at the structure, which DFT may not use (52 atoms): 16 s on 4 vCPUs (Intel Xeon).", "r²SCAN single point, 2 runs (52 atoms): 26 s (24 k-points, spin-polarised) and 30 s (81 k-points) on 16 vCPUs (AMD EPYC).", "r²SCAN relaxation (52 atoms, 24 k-points, 4 steps): 23 s on 16 vCPUs (AMD EPYC).", "r²SCAN single point with band energies, 2 runs (52 atoms, 24 k-points): 22 s (bands at 10 k-points) and 40 s (bands at 29 k-points) on 16 vCPUs (AMD EPYC).", "Together these used 39 vCPU-minutes."]}}